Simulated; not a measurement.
{"formula": "SrCaCdAs2", "space_group": "Cmc2_1", "property": "relaxed structure and formation energy", "method": {"name": "r²SCAN+rVV10", "program": "dft"}, "notes": ["A learned potential took the relaxation's first steps, and DFT finished it. No distortion of lower symmetry was looked for, except any that an order of spins or orbitals brings, so the crystal may be unstable against one.", "The hull is built from a list of measured and predicted phases of these elements, in the same method. Most of those were relaxed by a learned potential and then loosely by DFT, which in a few left the potential's cell as it was.", "A label such as As1 counts that element's sites, in the structure's order.", "Our list of phases has no other structure of this formula, so none was compared.", "The gap in r²SCAN+rVV10 is typically 20 to 30% too narrow, by our tests."], "values": {"formation_energy_eV_per_atom": -1.167, "energy_above_hull_meV_per_atom": 0, "cohesive_energy_eV_per_atom": 3.49, "band_gap_eV": 1.15, "gap_is_direct": true, "least_direct_gap_eV": 1.15, "density_g_per_cm3": 4.92, "volume_Å3_per_atom": 26.31, "magnetic_order": "none", "dimensions_of_bonding": 3, "is_polar": true, "nearest_neighbours_Å": {"Cd–As": 2.67, "Ca–As": 2.93, "Sr–As": 3.11}, "neighbours": {"Sr": "6 As (5 at 3.11 to 3.29 and 1 at 3.77 Å), 3 Cd (1 at 3.65 and 2 at 3.72 Å) and 1 Ca at 3.68 Å [SrAs₆ octahedron, uneven bonds, angles 82 to 100°]", "Ca": "5 As (1 at 2.93, 2 at 3.03 and 2 at 3.04 Å) and 4 Cd (2 at 3.29 and 2 at 3.41 Å)", "Cd": "4 As (2 at 2.67, 1 at 2.75 and 1 at 2.83 Å) and 4 Ca (2 at 3.29 and 2 at 3.41 Å) [CdAs₄ tetrahedron, angles 93 to 114°]", "As1": "2 Cd at 2.67 Å, 1 Ca at 2.93 Å and 4 Sr (2 at 3.11, 1 at 3.29 and 1 at 3.77 Å)", "As2": "2 Cd at 2.75 and 2.83 Å, 4 Ca (2 at 3.03 and 2 at 3.04 Å) and 2 Sr at 3.23 Å"}, "shortest_distances_of_other_pairs_Å": {"Ca–Ca": 3.63}, "lowest_mixture_of_other_formulas": [{"formula": "Ca2CdAs2", "space_group": "Cmc2_1", "share_of_atoms": 0.5, "formation_energy_eV_per_atom": -1.122, "structure_is_from": "the Materials Project"}, {"formula": "Sr2CdAs2", "space_group": "Cmc2_1", "share_of_atoms": 0.5, "formation_energy_eV_per_atom": -1.153, "structure_is_from": "the Materials Project"}], "energy_above_that_mixture_meV_per_atom": -29}, "structure": {"cell": {"a": 4.375, "b": 17.137, "c": 7.018}, "sites": [["Sr", "4a", 0, 0.1983, 0], ["Ca", "4a", 0, 0.0275, 0.317], ["Cd", "4a", 0, 0.4022, 0.1484], ["As", "4a", 0, 0.1736, 0.5344], ["As", "4a", 0, 0.4402, 0.5297]], "relaxed_in": "r²SCAN+rVV10", "before_relaxation": {"source": "a calculated one, made by putting other elements into a structure from the Materials Project or the Crystallography Open Database and relaxing it with the learned potential PET-OMat", "space_group": "Cmc2_1", "cell": {"a": 4.436, "b": 17.296, "c": 7.1}, "sites": [["Sr", "4a", 0, 0.1981, 0], ["Ca", "4a", 0, 0.0274, 0.3218], ["Cd", "4a", 0, 0.4025, 0.1502], ["As", "4a", 0, 0.1745, 0.5363], ["As", "4a", 0, 0.4394, 0.5347]]}}, "notes_on_the_results": {"notes": ["Through its 6 As, Sr shares a face with 1 Ca, edges with 6 Sr, 1 Ca and 3 Cd, and corners with 2 Sr (Sr–As–Sr 166°), 7 Ca and 6 Cd. Through its 5 As, Ca shares a face with 1 Sr, edges with 1 Sr, 4 Ca and 4 Cd, and corners with 7 Sr, 4 Ca (Ca–As–Ca 139°) and 2 Cd. Through its 4 As, Cd shares edges with 3 Sr and 4 Ca, and corners with 6 Sr, 2 Ca and 4 Cd (Cd–As–Cd 110 to 121°).", "The formation energy is relative to fcc Sr (ferromagnetic in r²SCAN+rVV10, unlike the real metal; the moments lower that metal by about 8 meV per Sr atom), fcc Ca, hcp Cd and grey As.", "The relaxed crystal is itself among the listed phases, one from OQMD.", "No moments survive from a start with parallel spins.", "The band gap is direct, at Γ."], "on_the_method": {"known_error": "On compounds with a large volume per atom in our tests, it missed measured formation enthalpies by 0.06 eV per atom and volumes by 1.7% on average. Its competing phases and elements may have used any of our builds. Put on one zero, their energies agreed within 0.13 meV per atom in nine of ten, but about one magnetic run in fifty ended in another state."}}, "run_times": {"relaxation_and_ground_state": ["The learned potential PET-MAD, first guess at the structure, which DFT may not use (10 atoms): 12 s on 4 vCPUs (Intel Xeon).", "r²SCAN+rVV10 single point, 2 runs (10 atoms): 31 s (40 k-points, spin-polarised) and 39 s (162 k-points) on 4 vCPUs (Intel Xeon).", "r²SCAN+rVV10 relaxation (10 atoms, 40 k-points, 6 steps): 26 s on 4 vCPUs (Intel Xeon).", "r²SCAN+rVV10 single point with band energies (10 atoms, 40 k-points, bands at 62 k-points): 22 s on 16 vCPUs (Intel Xeon).", "r²SCAN+rVV10 single point with band energies (10 atoms, 40 k-points, bands at 4 k-points): 18 s on 4 vCPUs (Intel Xeon).", "Together these used 14 vCPU-minutes."]}}